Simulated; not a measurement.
{"formula": "Li4InSbO6", "space_group": "C2", "property": "spin–orbit splittings at the band edges", "method": {"name": "r²SCAN with spin–orbit coupling", "program": "dft", "known_error": "In our tests on 11 semiconductors with no atom heavier than tellurium, r²SCAN's split-off energies were typically 5% under the measured ones (in Carrier and Wei, arXiv:cond-mat/0403409), while its gaps are usually too narrow, and its spin splittings have had only one test against measurement (Sakano et al., arXiv:1205.3005)."}, "notes": ["The bands, and so the gap, were made self-consistent with spin–orbit coupling, with no atom moved.", "Coordinates of k are in the reciprocal axes of the conventional cell.", "The remaining notes are on the crystal's structure and ground state.", "The gap in r²SCAN is typically 20 to 30% too narrow, by our tests."], "values": {"r²SCAN_gap_without_the_coupling_eV": 3.83, "r²SCAN_gap_with_the_coupling_eV": 3.84, "valence_top_at": "near k = (0.45, 0, −0.62)", "conduction_bottom_at": "Γ", "valence_spin_splitting_meV": 7, "conduction_spin_splitting_meV": 0, "conduction_spin_splitting_coefficient_α_eV_Å": "under 0.05"}, "structure": {"cell": {"a": 5.321, "b": 9.222, "c": 5.211, "beta": 109.87}, "sites": [["Li", "2a", 0, 0, 0], ["Li", "2a", 0, 0.3188, 0], ["Li", "2a", 0, 0.6411, 0], ["Li", "2b", 0, 0.155, 0.5], ["In", "2b", 0, 0.8214, 0.5], ["Sb", "2b", 0, 0.4877, 0.5], ["O", "4c", 0.2311, 0.4871, 0.2689], ["O", "4c", 0.2274, 0.6432, 0.7382], ["O", "4c", 0.2345, 0.3362, 0.7363]], "relaxed_in": "r²SCAN", "starting_structure": "a calculated one from the Open Quantum Materials Database"}, "ground_state": {"method": "r²SCAN", "program": "dft", "energy_above_hull_meV_per_atom": 0, "magnetic_order": "none"}, "notes_on_the_results": {"notes": ["Without the coupling, neither edge is a threefold level that lies clear of the other bands, so no split-off energy is given.", "Spins at the valence edge: the band's two branches lie 7.0 meV apart. The edge is a valley away from the k-points at which time reversal makes them meet, so it has no linear coefficient.", "Spins at the conduction edge: the band's two branches lie within 1 meV of each other. Near Γ they have no splitting that is linear in k, or one with a coefficient under 0.05 eV Å."]}, "run_times": {"this_property": ["r²SCAN+SOC single point with band energies (12 atoms, 80 k-points, with a search for the band edges over many further k-points): 14 s on 16 vCPUs (AMD EPYC)."]}}